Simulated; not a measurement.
{"material": "amorphous Nb₀.₉Sc₀.₁O₂.₄ on 4H-SiC", "family": "amorphous insulators on GaN and silicon carbide", "design": {"channel": "4H-SiC", "host": "Nb", "guest": "Sc", "share": 0.1, "nitrogen": 0}, "what": "one periodic stack of amorphous Nb₀.₉Sc₀.₁O₂.₄ and 4H-SiC(0001), with two interfaces", "formula": "Nb25Sc3C120H24O79Si120", "method": "Quenched from the melt with the learned potential PET-MAD, and partly relaxed in r²SCAN with the channel's inner planes held. The barriers use this stack's line-up, HSE06 edges for the channel, and dielectric-dependent PBE0 edges for the vibrating glass. The channel is two mirrored halves, whose backs are capped with hydrogen and face each other across a gap.", "check_against_measurements": {"summary": "Barriers for holes were compared with 18 photoemission values from three groups, mostly of simple oxides on GaN. A change of insulator within one group's values was 0.63 eV off, against 1.03 eV for predicting no change, but among the metal oxides alone it was hardly better than predicting no change. Barriers for electrons failed the same check (1.6 eV off, no better than no change), and oxynitrides, the interface's own dipole and the other properties are unchecked.", "properties": {"barrier for holes": {"bar": "missed, with an error in a change of 0.63 eV, where 0.5 was allowed and predicting no change gives 1.03", "least_change_taken_as_resolved": "0.65 eV"}}, "failed": {"barrier for electrons": "an error in a change of 1.63 eV, against a bar of 0.50 and 1.60 for predicting no change"}}, "known_limit": "Against 12 measured cases on GaN and SiC, ten of this method's conduction edges were within about 0.8 eV, as often high as low. MgO's was about 3 eV too low, and that of an oxide of Al and Ti 1.5 eV too high. So a change in the barrier for electrons between insulators was no better than predicting none.", "caveats": ["By our own rule, a cell is partly crystallised if its cations' strongest Bragg peak is over half a perfect crystal's. Glassy ones have 0.15 to 0.4 of it, and some lie between.", "The hybrid's gaps of these glasses can miss those of real films by about 2 eV either way. Silica's is 9.9 eV against a measured 8.9 (Afanas'ev and Stesmans, 2000), and MgO's barriers on GaN are 2.3 eV for holes and 0.1 for electrons, against a measured 1.2 and 2.8 (Supardan and colleagues, 2019)."], "quench_ps": 14.1, "partly_crystallised": false, "strongest_bragg_peak_of_the_cations": 0.334, "barriers_ev": {"electrons": -0.584, "holes": 2.874}, "r2scan_gap_at_one_k_point_ev": 0.581, "largest_force_left_ev_angstrom": 0.221, "structure_from_learned_potential": {"lattice_angstrom": [[9.228, 5.328, 0.0], [-9.228, 5.328, 0.0], [0.0, 0.0, 50.358]], "sites_fractional": [["Si", 0.0025, 0.5038, 0.5447], ["Si", 0.1669, 0.8426, 0.543], ["Si", 0.9948, 0.9996, 0.5442], ["Si", 0.1625, 0.3333, 0.5442], ["Si", 0.3351, 0.677, 0.5455], ["Si", 0.3328, 0.1751, 0.5455], ["Si", 0.5061, 0.5031, 0.5441], ["Si", 0.6634, 0.8328, 0.5446], ["Si", 0.496, 0.0027, 0.5433], ["Si", 0.6683, 0.3363, 0.5425], ["Si", 0.8331, 0.6673, 0.5442], ["Si", 0.8322, 0.1671, 0.5428], ["C", 0.1675, 0.6722, 0.5323], ["C", 0.3334, 0.0083, 0.5312], ["C", 0.164, 0.1676, 0.532], ["C", 0.334, 0.5039, 0.5339], ["C", 0.4995, 0.8376, 0.5314], ["C", 0.5001, 0.3354, 0.5314], ["C", 0.6684, 0.6691, 0.5312], ["C", 0.8304, 0.9996, 0.5314], ["C", 0.6654, 0.1675, 0.5317], ["C", 0.8365, 0.5029, 0.5313], ["C", 0.9973, 0.8352, 0.5316], ["C", 0.9994, 0.3367, 0.5314], ["Si", 0.1669, 0.6675, 0.4945], ["Si", 0.3334, 0.0019, 0.4941], ["Si", 0.1663, 0.1666, 0.4945], ["Si", 0.3336, 0.501, 0.4951], ["Si", 0.4998, 0.8338, 0.4943], ["Si", 0.4995, 0.3334, 0.4941], ["Si", 0.6671, 0.6671, 0.4942], ["Si", 0.8326, 0.9994, 0.4942], ["Si", 0.6662, 0.1664, 0.4941], ["Si", 0.8343, 0.5008, 0.4941], ["Si", 0.9991, 0.8335, 0.4942], ["Si", 0.0, 0.3341, 0.4941], ["C", 0.1667, 0.5, 0.4818], ["C", 0.3333, 0.8333, 0.4818], ["C", 0.1667, 1.0, 0.4818], ["C", 0.3333, 0.3333, 0.4818], ["C", 0.5, 0.6667, 0.4818], ["C", 0.5, 0.1667, 0.4818], ["C", 0.6667, 0.5, 0.4818], ["C", 0.8333, 0.8333, 0.4818], ["C", 0.6667, 1.0, 0.4818], ["C", 0.8333, 0.3333, 0.4818], ["C", 0.0, 0.6667, 0.4818], ["C", 0.0, 0.1667, 0.4818], ["Si", 0.1667, 0.5, 0.4442], ["Si", 0.3333, 0.8333, 0.4442], ["Si", 0.1667, 1.0, 0.4442], ["Si", 0.3333, 0.3333, 0.4442], ["Si", 0.5, 0.6667, 0.4442], ["Si", 0.5, 0.1667, 0.4442], ["Si", 0.6667, 0.5, 0.4442], ["Si", 0.8333, 0.8333, 0.4442], ["Si", 0.6667, 1.0, 0.4442], ["Si", 0.8333, 0.3333, 0.4442], ["Si", 0.0, 0.6667, 0.4442], ["Si", 0.0, 0.1667, 0.4442], ["C", 0.1667, 0.6667, 0.4317], ["C", 0.3333, 0.0, 0.4317], ["C", 0.1667, 0.1667, 0.4317], ["C", 0.3333, 0.5, 0.4317], ["C", 0.5, 0.8333, 0.4317], ["C", 0.5, 0.3333, 0.4317], ["C", 0.6667, 0.6667, 0.4317], ["C", 0.8333, 0.0, 0.4317], ["C", 0.6667, 0.1667, 0.4317], ["C", 0.8333, 0.5, 0.4317], ["C", 0.0, 0.8333, 0.4317], ["C", 0.0, 0.3333, 0.4317], ["Si", 0.1667, 0.6667, 0.3942], ["Si", 0.3333, 0.0, 0.3942], ["Si", 0.1667, 0.1667, 0.3942], ["Si", 0.3333, 0.5, 0.3942], ["Si", 0.5, 0.8333, 0.3942], ["Si", 0.5, 0.3333, 0.3942], ["Si", 0.6667, 0.6667, 0.3942], ["Si", 0.8333, 0.0, 0.3942], ["Si", 0.6667, 0.1667, 0.3942], ["Si", 0.8333, 0.5, 0.3942], ["Si", 0.0, 0.8333, 0.3942], ["Si", 0.0, 0.3333, 0.3942], ["C", 1.0, 0.5, 0.3818], ["C", 0.1667, 0.8333, 0.3818], ["C", 0.0, 0.0, 0.3818], ["C", 0.1667, 0.3333, 0.3818], ["C", 0.3333, 0.6667, 0.3818], ["C", 0.3333, 0.1667, 0.3818], ["C", 0.5, 0.5, 0.3818], ["C", 0.6667, 0.8333, 0.3818], ["C", 0.5, 1.0, 0.3818], ["C", 0.6667, 0.3333, 0.3818], ["C", 0.8333, 0.6667, 0.3818], ["C", 0.8333, 0.1667, 0.3818], ["Si", 1.0, 0.5, 0.3442], ["Si", 0.1667, 0.8333, 0.3442], ["Si", 0.0, 0.0, 0.3442], ["Si", 0.1667, 0.3333, 0.3442], ["Si", 0.3333, 0.6667, 0.3442], ["Si", 0.3333, 0.1667, 0.3442], ["Si", 0.5, 0.5, 0.3442], ["Si", 0.6667, 0.8333, 0.3442], ["Si", 0.5, 1.0, 0.3442], ["Si", 0.6667, 0.3333, 0.3442], ["Si", 0.8333, 0.6667, 0.3442], ["Si", 0.8333, 0.1667, 0.3442], ["C", 0.1667, 0.6667, 0.3317], ["C", 0.3333, 0.0, 0.3317], ["C", 0.1667, 0.1667, 0.3317], ["C", 0.3333, 0.5, 0.3317], ["C", 0.5, 0.8333, 0.3317], ["C", 0.5, 0.3333, 0.3317], ["C", 0.6667, 0.6667, 0.3317], ["C", 0.8333, 0.0, 0.3317], ["C", 0.6667, 0.1667, 0.3317], ["C", 0.8333, 0.5, 0.3317], ["C", 0.0, 0.8333, 0.3317], ["C", 0.0, 0.3333, 0.3317], ["H", 0.1667, 0.6667, 0.3104], ["H", 0.3333, 0.0, 0.3104], ["H", 0.1667, 0.1667, 0.3104], ["H", 0.3333, 0.5, 0.3104], ["H", 0.5, 0.8333, 0.3104], ["H", 0.5, 0.3333, 0.3104], ["H", 0.6667, 0.6667, 0.3104], ["H", 0.8333, 0.0, 0.3104], ["H", 0.6667, 0.1667, 0.3104], ["H", 0.8333, 0.5, 0.3104], ["H", 0.0, 0.8333, 0.3104], ["H", 0.0, 0.3333, 0.3104], ["Si", 0.003, 0.4994, 0.9991], ["Si", 0.1653, 0.8345, 0.001], ["Si", 0.0053, 0.0028, 0.9995], ["Si", 0.1681, 0.3324, 1.0], ["Si", 0.3335, 0.6708, 0.9986], ["Si", 0.3343, 0.1681, 0.0004], ["Si", 0.5073, 0.5045, 0.9985], ["Si", 0.6656, 0.8338, 1.0], ["Si", 0.4992, 0.9974, 0.0], ["Si", 0.6622, 0.3293, 0.9983], ["Si", 0.8358, 0.6689, 0.9999], ["Si", 0.8331, 0.1671, 0.9997], ["C", 0.1661, 0.6669, 0.0124], ["C", 0.3336, 0.0007, 0.0127], ["C", 0.1686, 0.1679, 0.0131], ["C", 0.3362, 0.5026, 0.0106], ["C", 0.5, 0.8325, 0.0128], ["C", 0.5011, 0.3352, 0.0122], ["C", 0.6699, 0.6691, 0.0127], ["C", 0.8351, 0.001, 0.0114], ["C", 0.6664, 0.1664, 0.012], ["C", 0.8329, 0.4983, 0.0107], ["C", 0.9996, 0.8344, 0.0129], ["C", 0.001, 0.3331, 0.0125], ["Si", 0.1666, 0.6664, 0.0498], ["Si", 0.3334, 0.0002, 0.05], ["Si", 0.167, 0.1669, 0.0501], ["Si", 0.3342, 0.5008, 0.0491], ["Si", 0.4998, 0.8329, 0.0499], ["Si", 0.5004, 0.334, 0.0496], ["Si", 0.6671, 0.667, 0.0499], ["Si", 0.8337, 0.0002, 0.0495], ["Si", 0.6666, 0.1668, 0.0496], ["Si", 0.833, 0.4994, 0.0492], ["Si", 0.9996, 0.8336, 0.0501], ["Si", 0.0001, 0.3333, 0.0498], ["C", 0.1667, 0.5, 0.0624], ["C", 0.3333, 0.8333, 0.0624], ["C", 0.1667, 1.0, 0.0624], ["C", 0.3333, 0.3333, 0.0624], ["C", 0.5, 0.6667, 0.0624], ["C", 0.5, 0.1667, 0.0624], ["C", 0.6667, 0.5, 0.0624], ["C", 0.8333, 0.8333, 0.0624], ["C", 0.6667, 1.0, 0.0624], ["C", 0.8333, 0.3333, 0.0624], ["C", 0.0, 0.6667, 0.0624], ["C", 0.0, 0.1667, 0.0624], ["Si", 0.1667, 0.5, 0.1], ["Si", 0.3333, 0.8333, 0.1], ["Si", 0.1667, 1.0, 0.1], ["Si", 0.3333, 0.3333, 0.1], ["Si", 0.5, 0.6667, 0.1], ["Si", 0.5, 0.1667, 0.1], ["Si", 0.6667, 0.5, 0.1], ["Si", 0.8333, 0.8333, 0.1], ["Si", 0.6667, 1.0, 0.1], ["Si", 0.8333, 0.3333, 0.1], ["Si", 0.0, 0.6667, 0.1], ["Si", 0.0, 0.1667, 0.1], ["C", 0.1667, 0.6667, 0.1125], ["C", 0.3333, 0.0, 0.1125], ["C", 0.1667, 0.1667, 0.1125], ["C", 0.3333, 0.5, 0.1125], ["C", 0.5, 0.8333, 0.1125], ["C", 0.5, 0.3333, 0.1125], ["C", 0.6667, 0.6667, 0.1125], ["C", 0.8333, 0.0, 0.1125], ["C", 0.6667, 0.1667, 0.1125], ["C", 0.8333, 0.5, 0.1125], ["C", 0.0, 0.8333, 0.1125], ["C", 0.0, 0.3333, 0.1125], ["Si", 0.1667, 0.6667, 0.15], ["Si", 0.3333, 0.0, 0.15], ["Si", 0.1667, 0.1667, 0.15], ["Si", 0.3333, 0.5, 0.15], ["Si", 0.5, 0.8333, 0.15], ["Si", 0.5, 0.3333, 0.15], ["Si", 0.6667, 0.6667, 0.15], ["Si", 0.8333, 0.0, 0.15], ["Si", 0.6667, 0.1667, 0.15], ["Si", 0.8333, 0.5, 0.15], ["Si", 0.0, 0.8333, 0.15], ["Si", 0.0, 0.3333, 0.15], ["C", 1.0, 0.5, 0.1624], ["C", 0.1667, 0.8333, 0.1624], ["C", 0.0, 0.0, 0.1624], ["C", 0.1667, 0.3333, 0.1624], ["C", 0.3333, 0.6667, 0.1624], ["C", 0.3333, 0.1667, 0.1624], ["C", 0.5, 0.5, 0.1624], ["C", 0.6667, 0.8333, 0.1624], ["C", 0.5, 1.0, 0.1624], ["C", 0.6667, 0.3333, 0.1624], ["C", 0.8333, 0.6667, 0.1624], ["C", 0.8333, 0.1667, 0.1624], ["Si", 1.0, 0.5, 0.2], ["Si", 0.1667, 0.8333, 0.2], ["Si", 0.0, 0.0, 0.2], ["Si", 0.1667, 0.3333, 0.2], ["Si", 0.3333, 0.6667, 0.2], ["Si", 0.3333, 0.1667, 0.2], ["Si", 0.5, 0.5, 0.2], ["Si", 0.6667, 0.8333, 0.2], ["Si", 0.5, 1.0, 0.2], ["Si", 0.6667, 0.3333, 0.2], ["Si", 0.8333, 0.6667, 0.2], ["Si", 0.8333, 0.1667, 0.2], ["C", 0.1667, 0.6667, 0.2125], ["C", 0.3333, 0.0, 0.2125], ["C", 0.1667, 0.1667, 0.2125], ["C", 0.3333, 0.5, 0.2125], ["C", 0.5, 0.8333, 0.2125], ["C", 0.5, 0.3333, 0.2125], ["C", 0.6667, 0.6667, 0.2125], ["C", 0.8333, 0.0, 0.2125], ["C", 0.6667, 0.1667, 0.2125], ["C", 0.8333, 0.5, 0.2125], ["C", 0.0, 0.8333, 0.2125], ["C", 0.0, 0.3333, 0.2125], ["H", 0.1667, 0.6667, 0.2338], ["H", 0.3333, 0.0, 0.2338], ["H", 0.1667, 0.1667, 0.2338], ["H", 0.3333, 0.5, 0.2338], ["H", 0.5, 0.8333, 0.2338], ["H", 0.5, 0.3333, 0.2338], ["H", 0.6667, 0.6667, 0.2338], ["H", 0.8333, 0.0, 0.2338], ["H", 0.6667, 0.1667, 0.2338], ["H", 0.8333, 0.5, 0.2338], ["H", 0.0, 0.8333, 0.2338], ["H", 0.0, 0.3333, 0.2338], ["O", 0.0089, 0.4876, 0.9666], ["O", 0.8503, 0.4966, 0.6201], ["O", 0.5413, 0.5241, 0.9666], ["O", 0.1847, 0.3898, 0.6664], ["O", 0.2834, 0.0227, 0.6171], ["O", 0.0728, 0.3415, 0.7655], ["O", 0.3297, 0.6898, 0.9666], ["Nb", 0.3433, 0.5697, 0.6545], ["Nb", 0.3709, 0.8439, 0.94], ["O", 0.6789, 0.3502, 0.5746], ["Sc", 0.4342, 0.5048, 0.8005], ["O", 0.9556, 0.8477, 0.6435], ["Nb", 0.46, 0.2529, 0.8167], ["O", 0.0295, 0.0115, 0.9673], ["O", 0.7337, 0.6445, 0.8654], ["O", 0.8762, 0.3456, 0.9173], ["O", 0.0214, 0.5115, 0.6568], ["O", 0.3087, 0.2243, 0.6573], ["O", 0.5278, 0.7419, 0.6358], ["O", 0.8331, 0.6544, 0.5767], ["O", 0.0444, 0.1541, 0.804], ["Nb", 0.1779, 0.2051, 0.6827], ["O", 0.956, 0.4534, 0.802], ["Sc", 0.4952, 0.6542, 0.5979], ["O", 0.334, 0.1752, 0.9678], ["O", 0.4301, 0.0562, 0.925], ["O", 0.625, 0.586, 0.9135], ["O", 0.0735, 0.0869, 0.859], ["Nb", 0.9441, 0.3009, 0.666], ["O", 0.3137, 0.6796, 0.6783], ["Nb", 0.6814, 0.6952, 0.6579], ["O", 0.5038, 0.5524, 0.6708], ["O", 0.1264, 0.7435, 0.6151], ["O", 0.8345, 0.1751, 0.9668], ["O", 0.4799, 0.8106, 0.9196], ["O", 0.0183, 0.5075, 0.5776], ["O", 0.453, 0.3299, 0.7853], ["Nb", 0.0389, 0.8138, 0.9373], ["O", 0.6439, 0.8129, 0.5763], ["Nb", 0.0518, 0.5443, 0.615], ["Nb", 0.7486, 0.526, 0.8947], ["O", 0.1751, 0.8704, 0.5748], ["O", 0.4839, 0.9476, 0.6284], ["O", 0.2032, 0.5817, 0.7246], ["O", 0.9088, 0.6315, 0.9143], ["O", 0.1316, 0.9984, 0.9223], ["O", 0.9383, 0.8382, 0.8213], ["O", 0.1117, 0.1275, 0.618], ["O", 0.7586, 0.5173, 0.8147], ["O", 0.5288, 0.5089, 0.5764], ["O", 0.4725, 0.9987, 0.5758], ["Nb", 0.0127, 0.8208, 0.6779], ["O", 0.1545, 0.7831, 0.6687], ["O", 0.1821, 0.7793, 0.922], ["O", 0.2792, 0.0792, 0.8204], ["Nb", 0.1075, 0.6052, 0.6932], ["O", 0.3486, 0.2783, 0.9237], ["Nb", 0.0824, 0.0387, 0.8273], ["Nb", 0.4946, 0.2348, 0.937], ["O", 0.6772, 0.6304, 0.6223], ["O", 0.491, 0.9858, 0.9683], ["O", 0.8241, 0.4539, 0.8641], ["O", 0.8031, 0.6746, 0.6813], ["O", 0.246, 0.5892, 0.6239], ["O", 0.0572, 0.2322, 0.9225], ["O", 0.2396, 0.4685, 0.8136], ["Nb", 0.3421, 0.2557, 0.616], ["O", 0.1562, 0.8357, 0.9687], ["O", 0.7109, 0.8791, 0.6705], ["O", 0.2379, 0.311, 0.7153], ["O", 0.5395, 0.3232, 0.6192], ["O", 0.3824, 0.5267, 0.7615], ["Nb", 0.7003, 0.4875, 0.601], ["O", 0.107, 0.0076, 0.6936], ["O", 0.9841, 0.9971, 0.5769], ["O", 0.6383, 0.3097, 0.9659], ["Nb", 0.9848, 0.1784, 0.6], ["O", 0.8425, 0.1652, 0.575], ["Sc", 0.058, 0.9118, 0.6072], ["Nb", 0.6902, 0.699, 0.9446], ["O", 0.7422, 0.1671, 0.6596], ["O", 0.3457, 0.7005, 0.578], ["Nb", 0.8173, 0.3736, 0.8314], ["O", 0.6124, 0.6838, 0.8113], ["Nb", 0.7572, 0.6729, 0.8292], ["O", 0.4579, 0.3973, 0.8345], ["O", 0.1575, 0.3171, 0.9675], ["O", 0.9173, 0.2688, 0.8353], ["Nb", 0.3355, 0.8967, 0.603], ["O", 0.0082, 0.6821, 0.7085], ["O", 0.8442, 0.6833, 0.9667], ["O", 0.6592, 0.8259, 0.9673], ["O", 0.8586, 0.8294, 0.9281], ["Nb", 0.9656, 0.3228, 0.9434], ["Nb", 0.661, 0.9752, 0.6441], ["Nb", 0.2222, 0.4369, 0.7416], ["O", 0.619, 0.3389, 0.9076], ["Nb", 0.1688, 0.1718, 0.9409], ["O", 0.3617, 0.4356, 0.6199], ["Nb", 0.0536, 0.3437, 0.8053], ["O", 0.9821, 0.1468, 0.6729], ["O", 0.9687, 0.3879, 0.6989], ["O", 0.7978, 0.0195, 0.6196], ["O", 0.3329, 0.2037, 0.5777], ["O", 0.1344, 0.3112, 0.5766], ["O", 0.9849, 0.318, 0.6242], ["O", 0.626, 0.227, 0.8229]]}, "structure_after_r2scan": {"lattice_angstrom": [[9.228, 5.328, 0.0], [-9.228, 5.328, 0.0], [0.0, 0.0, 50.358]], "sites_fractional": [["Si", 0.0025, 0.4997, 0.5448], ["Si", 0.1671, 0.8382, 0.543], ["Si", 0.9953, 0.996, 0.544], ["Si", 0.1626, 0.3295, 0.5445], ["Si", 0.3351, 0.6739, 0.5456], ["Si", 0.3335, 0.1709, 0.5454], ["Si", 0.5065, 0.4995, 0.5444], ["Si", 0.663, 0.8289, 0.5448], ["Si", 0.4973, 0.0004, 0.5429], ["Si", 0.6688, 0.3329, 0.5423], ["Si", 0.8336, 0.6638, 0.5443], ["Si", 0.8324, 0.1633, 0.5431], ["C", 0.1673, 0.6685, 0.5325], ["C", 0.3334, 0.0047, 0.5313], ["C", 0.1648, 0.1649, 0.5322], ["C", 0.3343, 0.5011, 0.5345], ["C", 0.4998, 0.8346, 0.5315], ["C", 0.5004, 0.3324, 0.5315], ["C", 0.6686, 0.6661, 0.5315], ["C", 0.8302, 0.9961, 0.5316], ["C", 0.6665, 0.165, 0.5316], ["C", 0.8368, 0.4999, 0.5315], ["C", 0.998, 0.8319, 0.5318], ["C", 0.9996, 0.3332, 0.5317], ["Si", 0.1669, 0.6668, 0.4945], ["Si", 0.3333, 0.0014, 0.494], ["Si", 0.1664, 0.1661, 0.4944], ["Si", 0.3336, 0.5005, 0.4951], ["Si", 0.4998, 0.8333, 0.4942], ["Si", 0.4997, 0.333, 0.4941], ["Si", 0.6673, 0.6667, 0.4943], ["Si", 0.8324, 0.9986, 0.4942], ["Si", 0.6665, 0.166, 0.4939], ["Si", 0.8345, 0.5004, 0.4941], ["Si", 0.9991, 0.8329, 0.4942], ["Si", 0.9999, 0.3334, 0.4942], ["C", 0.1667, 0.5, 0.4818], ["C", 0.3333, 0.8333, 0.4818], ["C", 0.1667, 1.0, 0.4818], ["C", 0.3333, 0.3333, 0.4818], ["C", 0.5, 0.6667, 0.4818], ["C", 0.5, 0.1667, 0.4818], ["C", 0.6667, 0.5, 0.4818], ["C", 0.8333, 0.8333, 0.4818], ["C", 0.6667, 1.0, 0.4818], ["C", 0.8333, 0.3333, 0.4818], ["C", 0.0, 0.6667, 0.4818], ["C", 0.0, 0.1667, 0.4818], ["Si", 0.1667, 0.5, 0.4442], ["Si", 0.3333, 0.8333, 0.4442], ["Si", 0.1667, 1.0, 0.4442], ["Si", 0.3333, 0.3333, 0.4442], ["Si", 0.5, 0.6667, 0.4442], ["Si", 0.5, 0.1667, 0.4442], ["Si", 0.6667, 0.5, 0.4442], ["Si", 0.8333, 0.8333, 0.4442], ["Si", 0.6667, 1.0, 0.4442], ["Si", 0.8333, 0.3333, 0.4442], ["Si", 0.0, 0.6667, 0.4442], ["Si", 0.0, 0.1667, 0.4442], ["C", 0.1667, 0.6667, 0.4317], ["C", 0.3333, 0.0, 0.4317], ["C", 0.1667, 0.1667, 0.4317], ["C", 0.3333, 0.5, 0.4317], ["C", 0.5, 0.8333, 0.4317], ["C", 0.5, 0.3333, 0.4317], ["C", 0.6667, 0.6667, 0.4317], ["C", 0.8333, 0.0, 0.4317], ["C", 0.6667, 0.1667, 0.4317], ["C", 0.8333, 0.5, 0.4317], ["C", 0.0, 0.8333, 0.4317], ["C", 0.0, 0.3333, 0.4317], ["Si", 0.1667, 0.6667, 0.3942], ["Si", 0.3333, 0.0, 0.3942], ["Si", 0.1667, 0.1667, 0.3942], ["Si", 0.3333, 0.5, 0.3942], ["Si", 0.5, 0.8333, 0.3942], ["Si", 0.5, 0.3333, 0.3942], ["Si", 0.6667, 0.6667, 0.3942], ["Si", 0.8333, 0.0, 0.3942], ["Si", 0.6667, 0.1667, 0.3942], ["Si", 0.8333, 0.5, 0.3942], ["Si", 0.0, 0.8333, 0.3942], ["Si", 0.0, 0.3333, 0.3942], ["C", 1.0, 0.5, 0.3818], ["C", 0.1667, 0.8333, 0.3818], ["C", 0.0, 0.0, 0.3818], ["C", 0.1667, 0.3333, 0.3818], ["C", 0.3333, 0.6667, 0.3818], ["C", 0.3333, 0.1667, 0.3818], ["C", 0.5, 0.5, 0.3818], ["C", 0.6667, 0.8333, 0.3818], ["C", 0.5, 1.0, 0.3818], ["C", 0.6667, 0.3333, 0.3818], ["C", 0.8333, 0.6667, 0.3818], ["C", 0.8333, 0.1667, 0.3818], ["Si", 1.0, 0.5, 0.3442], ["Si", 0.1667, 0.8333, 0.3442], ["Si", 0.0, 0.0, 0.3442], ["Si", 0.1667, 0.3333, 0.3442], ["Si", 0.3333, 0.6667, 0.3442], ["Si", 0.3333, 0.1667, 0.3442], ["Si", 0.5, 0.5, 0.3442], ["Si", 0.6667, 0.8333, 0.3442], ["Si", 0.5, 1.0, 0.3442], ["Si", 0.6667, 0.3333, 0.3442], ["Si", 0.8333, 0.6667, 0.3442], ["Si", 0.8333, 0.1667, 0.3442], ["C", 0.1667, 0.6667, 0.3317], ["C", 0.3333, 0.0, 0.3317], ["C", 0.1667, 0.1667, 0.3317], ["C", 0.3333, 0.5, 0.3317], ["C", 0.5, 0.8333, 0.3317], ["C", 0.5, 0.3333, 0.3317], ["C", 0.6667, 0.6667, 0.3317], ["C", 0.8333, 0.0, 0.3317], ["C", 0.6667, 0.1667, 0.3317], ["C", 0.8333, 0.5, 0.3317], ["C", 0.0, 0.8333, 0.3317], ["C", 0.0, 0.3333, 0.3317], ["H", 0.1667, 0.6667, 0.3104], ["H", 0.3333, 0.0, 0.3104], ["H", 0.1667, 0.1667, 0.3104], ["H", 0.3333, 0.5, 0.3104], ["H", 0.5, 0.8333, 0.3104], ["H", 0.5, 0.3333, 0.3104], ["H", 0.6667, 0.6667, 0.3104], ["H", 0.8333, 0.0, 0.3104], ["H", 0.6667, 0.1667, 0.3104], ["H", 0.8333, 0.5, 0.3104], ["H", 0.0, 0.8333, 0.3104], ["H", 0.0, 0.3333, 0.3104], ["Si", 0.002, 0.4986, 0.9999], ["Si", 0.1641, 0.8335, 0.0007], ["Si", 0.0033, 0.0023, 0.9996], ["Si", 0.1648, 0.3317, 0.0003], ["Si", 0.3327, 0.6707, 0.9987], ["Si", 0.3319, 0.1693, 0.0003], ["Si", 0.5032, 0.5023, 0.9995], ["Si", 0.6655, 0.8307, 0.0001], ["Si", 0.5006, 0.997, 0.0005], ["Si", 0.6592, 0.3282, 0.9986], ["Si", 0.8348, 0.6675, 0.0009], ["Si", 0.8313, 0.1666, 0.0004], ["C", 0.1654, 0.6669, 0.0123], ["C", 0.3332, 0.0009, 0.012], ["C", 0.1664, 0.1674, 0.0132], ["C", 0.3333, 0.5016, 0.0108], ["C", 0.5001, 0.8311, 0.0129], ["C", 0.4991, 0.3341, 0.0125], ["C", 0.6685, 0.6669, 0.0131], ["C", 0.8334, 0.9999, 0.0114], ["C", 0.6655, 0.1665, 0.0123], ["C", 0.8316, 0.4969, 0.0108], ["C", 0.9992, 0.8343, 0.0129], ["C", 0.9991, 0.3323, 0.0129], ["Si", 0.1665, 0.6665, 0.0498], ["Si", 0.3333, 0.0002, 0.0497], ["Si", 0.1666, 0.1668, 0.0501], ["Si", 0.3335, 0.5005, 0.0492], ["Si", 0.4998, 0.8323, 0.0499], ["Si", 0.4999, 0.3335, 0.0498], ["Si", 0.6669, 0.6666, 0.0501], ["Si", 0.8333, 0.9999, 0.0495], ["Si", 0.6664, 0.1668, 0.0498], ["Si", 0.8326, 0.4989, 0.0494], ["Si", 0.9997, 0.8337, 0.0501], ["Si", 0.9998, 0.3331, 0.0501], ["C", 0.1667, 0.5, 0.0624], ["C", 0.3333, 0.8333, 0.0624], ["C", 0.1667, 1.0, 0.0624], ["C", 0.3333, 0.3333, 0.0624], ["C", 0.5, 0.6667, 0.0624], ["C", 0.5, 0.1667, 0.0624], ["C", 0.6667, 0.5, 0.0624], ["C", 0.8333, 0.8333, 0.0624], ["C", 0.6667, 1.0, 0.0624], ["C", 0.8333, 0.3333, 0.0624], ["C", 0.0, 0.6667, 0.0624], ["C", 0.0, 0.1667, 0.0624], ["Si", 0.1667, 0.5, 0.1], ["Si", 0.3333, 0.8333, 0.1], ["Si", 0.1667, 1.0, 0.1], ["Si", 0.3333, 0.3333, 0.1], ["Si", 0.5, 0.6667, 0.1], ["Si", 0.5, 0.1667, 0.1], ["Si", 0.6667, 0.5, 0.1], ["Si", 0.8333, 0.8333, 0.1], ["Si", 0.6667, 1.0, 0.1], ["Si", 0.8333, 0.3333, 0.1], ["Si", 0.0, 0.6667, 0.1], ["Si", 0.0, 0.1667, 0.1], ["C", 0.1667, 0.6667, 0.1125], ["C", 0.3333, 0.0, 0.1125], ["C", 0.1667, 0.1667, 0.1125], ["C", 0.3333, 0.5, 0.1125], ["C", 0.5, 0.8333, 0.1125], ["C", 0.5, 0.3333, 0.1125], ["C", 0.6667, 0.6667, 0.1125], ["C", 0.8333, 0.0, 0.1125], ["C", 0.6667, 0.1667, 0.1125], ["C", 0.8333, 0.5, 0.1125], ["C", 0.0, 0.8333, 0.1125], ["C", 0.0, 0.3333, 0.1125], ["Si", 0.1667, 0.6667, 0.15], ["Si", 0.3333, 0.0, 0.15], ["Si", 0.1667, 0.1667, 0.15], ["Si", 0.3333, 0.5, 0.15], ["Si", 0.5, 0.8333, 0.15], ["Si", 0.5, 0.3333, 0.15], ["Si", 0.6667, 0.6667, 0.15], ["Si", 0.8333, 0.0, 0.15], ["Si", 0.6667, 0.1667, 0.15], ["Si", 0.8333, 0.5, 0.15], ["Si", 0.0, 0.8333, 0.15], ["Si", 0.0, 0.3333, 0.15], ["C", 1.0, 0.5, 0.1624], ["C", 0.1667, 0.8333, 0.1624], ["C", 0.0, 0.0, 0.1624], ["C", 0.1667, 0.3333, 0.1624], ["C", 0.3333, 0.6667, 0.1624], ["C", 0.3333, 0.1667, 0.1624], ["C", 0.5, 0.5, 0.1624], ["C", 0.6667, 0.8333, 0.1624], ["C", 0.5, 1.0, 0.1624], ["C", 0.6667, 0.3333, 0.1624], ["C", 0.8333, 0.6667, 0.1624], ["C", 0.8333, 0.1667, 0.1624], ["Si", 1.0, 0.5, 0.2], ["Si", 0.1667, 0.8333, 0.2], ["Si", 0.0, 0.0, 0.2], ["Si", 0.1667, 0.3333, 0.2], ["Si", 0.3333, 0.6667, 0.2], ["Si", 0.3333, 0.1667, 0.2], ["Si", 0.5, 0.5, 0.2], ["Si", 0.6667, 0.8333, 0.2], ["Si", 0.5, 1.0, 0.2], ["Si", 0.6667, 0.3333, 0.2], ["Si", 0.8333, 0.6667, 0.2], ["Si", 0.8333, 0.1667, 0.2], ["C", 0.1667, 0.6667, 0.2125], ["C", 0.3333, 0.0, 0.2125], ["C", 0.1667, 0.1667, 0.2125], ["C", 0.3333, 0.5, 0.2125], ["C", 0.5, 0.8333, 0.2125], ["C", 0.5, 0.3333, 0.2125], ["C", 0.6667, 0.6667, 0.2125], ["C", 0.8333, 0.0, 0.2125], ["C", 0.6667, 0.1667, 0.2125], ["C", 0.8333, 0.5, 0.2125], ["C", 0.0, 0.8333, 0.2125], ["C", 0.0, 0.3333, 0.2125], ["H", 0.1667, 0.6667, 0.2338], ["H", 0.3333, 0.0, 0.2338], ["H", 0.1667, 0.1667, 0.2338], ["H", 0.3333, 0.5, 0.2338], ["H", 0.5, 0.8333, 0.2338], ["H", 0.5, 0.3333, 0.2338], ["H", 0.6667, 0.6667, 0.2338], ["H", 0.8333, 0.0, 0.2338], ["H", 0.6667, 0.1667, 0.2338], ["H", 0.8333, 0.5, 0.2338], ["H", 0.0, 0.8333, 0.2338], ["H", 0.0, 0.3333, 0.2338], ["O", 0.0101, 0.4856, 0.9673], ["O", 0.8528, 0.4876, 0.621], ["O", 0.5304, 0.5179, 0.9675], ["O", 0.1801, 0.3582, 0.6665], ["O", 0.2899, 0.0081, 0.6174], ["O", 0.0688, 0.2896, 0.7655], ["O", 0.3307, 0.6921, 0.9666], ["Nb", 0.3394, 0.5389, 0.6544], ["Nb", 0.3794, 0.8525, 0.9411], ["O", 0.6805, 0.3424, 0.5745], ["Sc", 0.4233, 0.4447, 0.8041], ["O", 0.9802, 0.8364, 0.6434], ["Nb", 0.4479, 0.1924, 0.8208], ["O", 0.0251, 0.0115, 0.9673], ["O", 0.7254, 0.5659, 0.8709], ["O", 0.8733, 0.3626, 0.919], ["O", 0.0228, 0.4872, 0.6578], ["O", 0.3098, 0.1979, 0.6574], ["O", 0.5219, 0.7156, 0.6374], ["O", 0.8339, 0.6483, 0.5771], ["O", 0.0323, 0.0906, 0.8047], ["Nb", 0.1768, 0.1748, 0.6827], ["O", 0.943, 0.3878, 0.8027], ["Sc", 0.4963, 0.6458, 0.598], ["O", 0.3259, 0.1844, 0.9679], ["O", 0.4205, 0.0655, 0.9308], ["O", 0.652, 0.5087, 0.9236], ["O", 0.0653, 0.0472, 0.8604], ["Nb", 0.9447, 0.2731, 0.6659], ["O", 0.3118, 0.6426, 0.6799], ["Nb", 0.6746, 0.6665, 0.6591], ["O", 0.4988, 0.5228, 0.672], ["O", 0.1341, 0.7277, 0.6156], ["O", 0.8344, 0.1776, 0.9673], ["O", 0.4878, 0.8225, 0.9199], ["O", 0.0176, 0.4982, 0.5779], ["O", 0.4431, 0.2729, 0.7893], ["Nb", 0.0424, 0.8093, 0.936], ["O", 0.6411, 0.8051, 0.5767], ["Nb", 0.0525, 0.5291, 0.6154], ["Nb", 0.7792, 0.4674, 0.8997], ["O", 0.1757, 0.8594, 0.5751], ["O", 0.4872, 0.9229, 0.627], ["O", 0.1931, 0.5405, 0.7263], ["O", 0.9329, 0.6291, 0.9152], ["O", 0.1239, 0.9986, 0.9219], ["O", 0.9219, 0.7816, 0.8288], ["O", 0.1153, 0.1148, 0.6179], ["O", 0.7525, 0.4617, 0.819], ["O", 0.5292, 0.5019, 0.5769], ["O", 0.4778, 0.9962, 0.5756], ["Nb", 0.0215, 0.7966, 0.6773], ["O", 0.165, 0.7583, 0.6703], ["O", 0.1958, 0.794, 0.9212], ["O", 0.2663, 0.0199, 0.8241], ["Nb", 0.1065, 0.5734, 0.6944], ["O", 0.3426, 0.2839, 0.9232], ["Nb", 0.0701, 0.9817, 0.83], ["Nb", 0.4998, 0.2559, 0.9358], ["O", 0.6809, 0.6196, 0.623], ["O", 0.5056, 0.9833, 0.9689], ["O", 0.8533, 0.4098, 0.8654], ["O", 0.8096, 0.654, 0.68], ["O", 0.2416, 0.5611, 0.6239], ["O", 0.0487, 0.2318, 0.9231], ["O", 0.2248, 0.4028, 0.8161], ["Nb", 0.3467, 0.2361, 0.6165], ["O", 0.154, 0.8321, 0.9682], ["O", 0.7126, 0.8542, 0.6705], ["O", 0.2367, 0.2766, 0.7155], ["O", 0.5464, 0.314, 0.6195], ["O", 0.3729, 0.4779, 0.7643], ["Nb", 0.7052, 0.4796, 0.6007], ["O", 0.1108, 0.9797, 0.6943], ["O", 0.9847, 0.9896, 0.5768], ["O", 0.6329, 0.3088, 0.9661], ["Nb", 0.9857, 0.1637, 0.5992], ["O", 0.8421, 0.1567, 0.5755], ["Sc", 0.0656, 0.9026, 0.6064], ["Nb", 0.6924, 0.6794, 0.9453], ["O", 0.7405, 0.1373, 0.6603], ["O", 0.3454, 0.6982, 0.5786], ["Nb", 0.814, 0.3176, 0.8336], ["O", 0.5952, 0.6179, 0.8181], ["Nb", 0.7441, 0.6096, 0.8353], ["O", 0.4398, 0.3332, 0.8386], ["O", 0.1462, 0.316, 0.9677], ["O", 0.9112, 0.2078, 0.8362], ["Nb", 0.3426, 0.883, 0.6016], ["O", 0.0072, 0.652, 0.7087], ["O", 0.8436, 0.6787, 0.9675], ["O", 0.669, 0.8139, 0.9676], ["O", 0.8471, 0.8036, 0.9252], ["Nb", 0.9661, 0.322, 0.9447], ["Nb", 0.6633, 0.9516, 0.644], ["Nb", 0.2191, 0.3966, 0.7428], ["O", 0.613, 0.282, 0.9041], ["Nb", 0.165, 0.169, 0.941], ["O", 0.3627, 0.4144, 0.6215], ["Nb", 0.0417, 0.279, 0.806], ["O", 0.9799, 0.1176, 0.6739], ["O", 0.9625, 0.3554, 0.6989], ["O", 0.8031, 0.9968, 0.6201], ["O", 0.335, 0.1925, 0.578], ["O", 0.1354, 0.3042, 0.5771], ["O", 0.9796, 0.2959, 0.6245], ["O", 0.6157, 0.1736, 0.8284]]}, "definitions": "The barrier for holes is the channel's valence edge less the insulator's, and that for electrons is the insulator's conduction edge less the channel's. By our own rule, the glass's valence edge passes over one filled level for every 20 anions, which in oxides usually puts it 0.2 to 0.7 eV under the highest, and with nitrogen can put it further. Its conduction edge passes over up to as many empty levels that are spread over fewer than ten atoms.", "run_times": ["r²SCAN and HSE06 on the channel's crystal (8 atoms): 8 s on 16 vCPUs (Intel Xeon).", "melt, quench and vibrations of the glass with PET-MAD, 6 runs (102 atoms): 826 to 1,678 s each on 4 vCPUs (AMD EPYC, Intel Xeon).", "r²SCAN relaxation of the glass in the DFT code, 6 runs (102 atoms): 285 to 1,384 s each on 16 vCPUs (AMD EPYC, Intel Xeon).", "levels of the glass in the DFT code, once with HSE06 and twice with dielectric-dependent PBE0, 6 runs (102 atoms): 397 to 755 s each on 16 vCPUs (AMD EPYC, Intel Xeon).", "melt and quench of the insulator on the channel with PET-MAD, 10 runs (275 atoms): 909 to 4,362 s each on 16 vCPUs (AMD EPYC, Intel Xeon).", "r²SCAN relaxation of the stack in the DFT code, 10 runs (371 atoms): 316 to 991 s each on 16 vCPUs (Intel Xeon)."]}